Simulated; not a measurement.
{"formula": "Pt5CdP", "space_group": "P4/mmm", "property": "optical response and colour of a metal", "method": {"name": "r²SCAN", "program": "dft", "known_error": "In our tests on 21 metals, its reflectance near 633 nm missed the measured one by 4 percentage points in the median, but by 19 to 28 in copper, TiN and AuAl₂, and in an earlier test by 38 in VN."}, "notes": ["The spectrum is that of independent particles, without local fields or spin–orbit coupling. The free electrons' damping isn't calculated, but taken as 0.1 eV. The transitions between bands are smeared by 0.1 eV, and their lifetimes, which would smooth peaks and dips, are left out.", "A reflectance is a flat surface's at normal incidence, and the colour is that of its mirror reflection in daylight. They and ε are means over polarisations. The film is free-standing and has that mean ε, and the sunlight is AM1.5G. The sphere is far smaller than the wavelength, and a value for a range is a mean over photon energy.", "The lowest plasmon is taken as the first energy at which ε₁ rises through zero with an ε₂ under 2, or under 5 if that zero is sharp."], "structure": {"cell": {"a": 3.935, "c": 7.1}, "sites": [["Pt", "1a", 0, 0, 0], ["Pt", "4i", 0, 0.5, 0.2989], ["Cd", "1c", 0.5, 0.5, 0], ["P", "1b", 0, 0, 0.5]], "relaxed_in": "r²SCAN", "starting_structure": "a calculated one from the Materials Project"}, "values": {"unscreened_plasma_energy_of_free_electrons_eV": 4.39, "least_unscreened_plasma_energy_over_polarisations_eV": 4.29, "polarisation_of_plasmon_and_onset": "none, as they are those of the mean ε", "lowest_plasmon_eV": null, "interband_onset_eV": null, "reflectance_percent": {"450 nm": 61, "550 nm": 62, "633 nm": 60, "650 nm": 60}, "permittivity_at_633_nm": {"ε1": -0.83, "ε2": 29}, "interband_ε2": {"0.5 eV": 34, "0.75 eV": 39, "1 eV": 54, "1.25 eV": 40, "1.5 eV": 31, "2 eV": 29, "3 eV": 13, "5 eV": 6.7}, "plasmonic_quality_−ε1/ε2_at_633_nm": 0.03, "colour_CIELAB": {"L*": 83, "a*": -1, "b*": 1, "C*": 2}, "sunlight_absorbed_by_an_opaque_piece_percent": 38, "daylight_through_a_10_nm_film_percent": 16, "width_of_hyperbolic_range_eV": 0.0, "absorption_of_a_small_sphere_in_water_um2_per_um3": {"400 to 700 nm": 13, "700 to 1350 nm": 3.8}, "mean_interband_ε2_from_800_to_2500_nm": 42}, "ground_state": {"method": "r²SCAN", "program": "dft", "energy_above_hull_meV_per_atom": 0, "magnetic_order": "none"}, "notes_on_the_results": {"notes": ["The DFT code found the electrons' ground state again for the spectrum, with its own PAW datasets, at the structure that an earlier build had relaxed. The spectrum's ε₁ includes, at each photon energy, the part from the empty bands above those that are summed, and from the atoms' cores where their datasets allow that.", "The free electrons' plasma energy is 4.39 eV (4.4 across c and 4.3 along c). The mean ε₁ first rises through zero at 0.70 eV, but with an ε₂ of 47 that is too damped to count as a plasmon. The mean ε has no plasmon up to 24 eV.", "Up to 8 eV, the mean ε₂ of the transitions between bands has a local peak of 59 at 1.1 eV. It is already over 1 at 0.3 eV, the lowest energy that is looked at, so no onset is given.", "At 633 nm, by axis, ε is 1.1 + 32i across c and −4.7 + 24i along c.", "The absorption of a small sphere of it in water has no strong, clear peak between 0.5 and 5 eV, but rises to 64 μm² per μm³ by 5 eV. The sphere's plasmon needs ε₁ near −3.5 and a small ε₂.", "From 6.55 eV to 7.25 eV, ε₁ is negative for one polarisation and positive for another, and that is the widest of several such stretches. But to count as hyperbolic it has to be larger in size than ε₂ in both, and no such range is 0.05 eV wide. Within that stretch it comes nearest at 6.68 eV, where ε is −0.29 + 5.9i across c and 1.6 + 5.9i along c."]}, "run_times": {"this_property": ["r²SCAN single point with independent-particle optics (7 atoms, 512 k-points, 60 empty bands, k·p interpolation between the k-points): 56 s on 16 vCPUs (Intel Xeon)."]}}